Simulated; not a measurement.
{"formula": "Ag2ScTi2S6", "space_group": "P-31m", "property": "Bader charges", "method": {"name": "r²SCAN, with Bader's analysis of the density", "program": "our DFT code", "known_error": "In our tests on over 100 crystals, our DFT code's and VASP's mean charges of an element differed by 0.01 e in the median, and by about 0.3 e at most, in perchlorates, where our DFT code's match a calculation with all the electrons."}, "notes": ["A Bader charge is not an oxidation state: in a salt it's usually smaller, and in an alloy it also counts how the atoms share the space.", "Our own script averages the atoms' charges, and gives any maximum of the density on a bond between two like atoms of a non-metal or metalloid to those atoms.", "Electrons between the atoms, as in an electride, count as an atom's unless the density has a maximum there.", "The remaining notes are on the crystal's structure and ground state.", "Without a U, r²SCAN can turn an insulating sulfide or selenide with moments into a metal, as r²SCAN did GaV₄S₈ in our tests, though most such metals had no gap in HSE06 either."], "caution": "The crystal's structure or ground state is in some doubt; see the notes after the results.", "structure": {"cell": {"a": 6.182, "c": 6.459}, "sites": [["Ag", "2c", "1/3", "2/3", 0], ["Sc", "1b", 0, 0, 0.5], ["Ti", "2d", "1/3", "2/3", 0.5], ["S", "6k", 0.3422, 0, 0.2808]], "relaxed_in": "r²SCAN", "starting_structure": "a calculated one from the Alexandria database"}, "values": {"mean_charges_e": {"Ag": 0.55, "Sc": 1.82, "Ti": 1.81, "S": -1.09}, "mean_basin_volumes_Å3": {"Ag": 18.2, "Sc": 9.8, "Ti": 9.2, "S": 24.8}}, "ground_state": {"method": "r²SCAN", "program": "our DFT code", "energy_above_hull_meV_per_atom": 47, "magnetic_order": "antiferromagnetic"}, "notes_on_the_results": {"notes": ["The remaining notes are on the crystal's structure and ground state.", "DFT often gives a metal weak moments that the real one lacks, so this one's may not be real.", "The ground state's Fermi level lies about 0.3 eV above a gap of about 0.6 eV, with 2 electrons between them for every 22 atoms."]}, "run_times": {"this_property": ["Our DFT code, r²SCAN single point with Bader charges (22 atoms, 256 k-points, spin-polarised): 34 s on 16 vCPUs (AMD EPYC)."]}}